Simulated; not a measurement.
{"formula": "NbPd2Au", "space_group": "Pm", "property": "optical response and colour of a metal", "method": {"name": "r²SCAN", "program": "dft", "known_error": "In our tests on 21 metals, its reflectance near 633 nm missed the measured one by 4 percentage points in the median, but by 19 to 28 in copper, TiN and AuAl₂, and in an earlier test by 38 in VN."}, "notes": ["The spectrum is that of independent particles, without local fields or spin–orbit coupling. The free electrons' damping isn't calculated, but taken as 0.1 eV. The transitions between bands are smeared by 0.1 eV, and their lifetimes, which would smooth peaks and dips, are left out.", "A reflectance is a flat surface's at normal incidence, and the colour is that of its mirror reflection in daylight. They and ε are means over polarisations. The film is free-standing and has that mean ε, and the sunlight is AM1.5G. The sphere is far smaller than the wavelength, and a value for a range is a mean over photon energy. The dip is the lowest clear local minimum from 390 to 750 nm, and its place is only rough.", "r²SCAN puts the filled d bands of Au too high, so any transitions from them begin too low, in a true metal by some tenths of an eV.", "The lowest plasmon is taken as the first energy at which ε₁ rises through zero with an ε₂ under 2, or under 5 if that zero is sharp. The strongest peak of energy loss can lie far higher. Over 8 eV ε₁ often grazes zero, so the plasmon can be many eV wide, and another zero could have counted. Its energy hasn't been tested against measurement."], "values": {"unscreened_plasma_energy_of_free_electrons_eV": 3.96, "least_unscreened_plasma_energy_over_polarisations_eV": 2.67, "polarisation_of_plasmon_and_onset": "in the direction in which the crystal conducts best", "lowest_plasmon_eV": 20.98, "interband_onset_eV": null, "reflectance_percent": {"450 nm": 54, "550 nm": 56, "633 nm": 58, "650 nm": 58}, "permittivity_at_633_nm": {"ε1": 7.9, "ε2": 30}, "dip_in_reflectance": {"wavelength_nm": 430, "reflectance_percent": 53}, "interband_ε2": {"0.5 eV": 25, "0.75 eV": 23, "1 eV": 24, "1.25 eV": 30, "1.5 eV": 31, "2 eV": 30, "3 eV": 24, "5 eV": 8.0}, "colour_CIELAB": {"L*": 80, "a*": 0, "b*": 2, "C*": 2}, "sunlight_absorbed_by_an_opaque_piece_percent": 42, "daylight_through_a_10_nm_film_percent": 15, "width_of_hyperbolic_range_eV": 0.0, "absorption_of_a_small_sphere_in_water_um2_per_um3": {"400 to 700 nm": 9.4, "700 to 1350 nm": 3.1}, "mean_interband_ε2_from_800_to_2500_nm": 26}, "structure": {"cell": {"a": 4.902, "b": 4.706, "c": 5.527, "beta": 90.05}, "sites": [["Nb", "1a", 0, 0, 0], ["Nb", "1b", 0.3118, 0.5, 0.5141], ["Pd", "1a", 0.0085, 0, 0.511], ["Pd", "1a", 0.501, 0, 0.76], ["Pd", "1b", 0.8229, 0.5, 0.7569], ["Pd", "1b", 0.8266, 0.5, 0.259], ["Au", "1a", 0.5044, 0, 0.2668], ["Au", "1b", 0.3174, 0.5, 0.0091]], "relaxed_in": "r²SCAN", "starting_structure": "a calculated one from the Alexandria database"}, "ground_state": {"method": "r²SCAN", "program": "dft", "energy_above_hull_meV_per_atom": 25, "magnetic_order": "none"}, "notes_on_the_results": {"notes": ["The free electrons' plasma energy is 3.96 eV (5.7 along c, 2.7 along b and 2.7 along a). The plasmon is given for light polarised in the direction in which the crystal conducts best. That polarisation's ε₁ first rises through zero at 0.97 eV, but with an ε₂ of 35 that is too damped to count as a plasmon. The lowest zero that is sharp, or has little loss, is the plasmon at 20.98 eV.", "Up to 8 eV, the mean ε₂ of the transitions between bands has a local peak of 32 at 1.7 eV. For light polarised in the direction in which the crystal conducts best, the ε₂ of the transitions between bands is already over 1 at 0.3 eV, the lowest energy that is looked at, so no onset is given. A clear window, in which it stays under 1 just above the plasmon, is looked for only where the plasmon lies under 5 eV.", "At 633 nm, by axis, ε is −1.2 + 25i at 3° from c, 12 + 35i nearly perpendicular to the bc plane and 13 + 31i along b. Depending on the polarisation, the reflectance runs from 56 to 58%, a contrast of 2 points.", "The absorption of a small sphere of it in water has no strong, clear peak between 0.5 and 5 eV, but rises to 63 μm² per μm³ by 5 eV. The sphere's plasmon needs ε₁ near −3.5 and a small ε₂.", "From 1.24 eV to 2.33 eV, ε₁ is negative for one polarisation and positive for another, and that is the widest of several such stretches. But to count as hyperbolic it has to be larger in size than ε₂ in both, and no such range is 0.05 eV wide. Within that stretch it comes nearest at 1.40 eV, where ε is −5.6 + 35i along c and 30 + 30i along a."]}, "run_times": {"this_property": ["r²SCAN single point with independent-particle optics (8 atoms, 490 k-points, 245-point k-mesh for the optics, 139 bands, k·p interpolation between the k-points): 1.9 min on 4 vCPUs (AMD EPYC)."]}}